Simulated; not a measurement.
{"formula": "Mg4TiN4", "space_group": "P-1", "property": "point defect", "of": {"defect": "Nb on Ti's site"}, "method": {"name": "HSE06 supercell at one k-point, with the atoms held where r²SCAN left them after a search in PBEsol, and corrected for its size", "program": "VASP 6.6.1, with our DFT code for the band gap and the permittivities, and pydefect 0.10.1 for the correction"}, "notes": ["Charges from +1 to −1 were calculated, in a supercell of 72 atoms whose images lie 10.2 Å apart. There, at one mean-value k-point, away from Γ, VASP relaxed ten defect structures with PBEsol, and then, with r²SCAN, the best at each charge that the defect held. A relaxation stops, often at its first step in the second functional, once it is predicted to gain under 4 meV more in the first or 8 meV in the second, and that gain is counted. One that runs out of steps may have up to 50 meV left. The size correction (after Kumagai and Oba) uses a static permittivity of 11.7 to 13.0 by axis.", "Only the nearest neighbours are listed, so longer bonds may be left out.", "The remaining notes are on the crystal's structure and ground state.", "The gap in r²SCAN is typically 20 to 30% too narrow, by our tests."], "caution": "Some of these results are doubtful; see the notes after them.", "structure": {"cell": {"a": 5.424, "b": 5.443, "c": 8.218, "alpha": 70.68, "beta": 83.59, "gamma": 68.87}, "sites": [["Mg", "2i", 0.2267, 0.3235, 0.2957], ["Mg", "2i", 0.2366, 0.5549, 0.9259], ["Mg", "2i", 0.242, 0.9793, 0.0867], ["Mg", "2i", 0.2548, 0.7401, 0.5028], ["Ti", "2i", 0.2222, 0.1072, 0.7301], ["N", "2i", 0.0063, 0.9148, 0.696], ["N", "2i", 0.01, 0.309, 0.8792], ["N", "2i", 0.3404, 0.3196, 0.5267], ["N", "2i", 0.4929, 0.8088, 0.8915]], "relaxed_in": "r²SCAN", "starting_structure": "a calculated one from the Materials Project"}, "values": {"host_band_gap_eV": 2.78, "stable_charges": [1, 0], "further_charges_may_be_stable": true, "transition_levels": [{"charges": "+1/0", "above_valence_band_eV": 2.74, "below_conduction_band_eV": 0.04, "kind": "shallow donor"}]}, "ground_state": {"method": "r²SCAN", "program": "our DFT code", "energy_above_hull_meV_per_atom": 34, "magnetic_order": "none"}, "notes_on_the_results": {"notes": ["VASP then ran HSE06 on two of the defect's structures and on the perfect cell, with the atoms held. Those are the states that were stable in r²SCAN or might become so, with any other spin that lay lowest in PBEsol but that neither of the two could hold, and the hybrid hasn't tested any other charge. The valence-band top is the perfect cell's highest level, moved by r²SCAN's step from its k-point to the true top, and the gap of 2.8 eV is HSE06's by our DFT code.", "As the Fermi level rises through the gap, the defect's charge goes from +1 to 0. (+1/0) is shallow: no deeper state of its electron was found, and a hydrogen-like model with a calculated band mass of 0.48 free-electron masses binds it by roughly 0.043 eV. No negative state was found to be stable in the gap.", "Counting from the valence-band top, the study from r²SCAN's energies, in the same gap, has (+1/0) shallow, about 0.043 eV from the conduction-band bottom by a hydrogen-like model.", "At a charge of +1, it has 4 N at 1.94 to 1.99 Å, where Ti had 4 N at 1.89 to 1.96 Å.", "In HSE06 some of the charge is in a band at a charge of 0, so that state is left out.", "Where Nb has a partly filled d or f shell, its levels are less sure, since its structures and spins come from semilocal functionals, and a hybrid too can misplace such a shell. At a charge of −1 the extra electrons spread widely from each of the search's usual starting structures that settled in PBEsol, whose conduction band lies too low. So four distorted starting structures were relaxed again at a k-point where that band lies 0.61 eV higher. None gave a settled structure with those electrons localised in the gap. A DX centre isn't ruled out.", "These further numbers aren't settled. A state at a charge of 0 isn't counted, since some of the charge is in a band. If it is counted, then by HSE06's own states, at +1 and 0, (+1/0) lies 0.02 eV below the conduction-band bottom. The energy of so spread an electron depends on the cell. At its one k-point, the perfect crystal's lowest empty level lies 0.42 eV above the conduction-band bottom, and the electron gains up to 0.15 eV by exchange with itself.", "A shallow level's depth isn't the hybrid's own, since the model takes its mass and permittivity from the study in r²SCAN. HSE06 often makes so wide a gap too narrow, by a few tenths of an eV or, in the widest, by over 2 eV, so levels may lie further from one edge or both than is given, and one just inside the true gap may be missed."], "on_the_method": {"known_error": "Twenty donors' levels were 0.13 eV from measured ones on average, but the eight deeper than 0.1 eV were 0.3 off and the worst 1.2."}}, "run_times": {"this_property": ["Our DFT code, r²SCAN single point (18 atoms, 60 k-points): 14 s on 4 vCPUs (Intel Xeon 6975P-C).", "Our DFT code, HSE06 single point with band energies (18 atoms, 60 k-points, bands at 1 k-point): 93 s on 16 vCPUs (Intel Xeon).", "Our DFT code, r²SCAN single point with band energies (18 atoms, 120 k-points, bands at 4 k-points): 26 s on 4 vCPUs (Intel Xeon Platinum 8488C).", "Our DFT code, r²SCAN DFPT Γ-point phonons, permittivity and Born charges with their ground state (18 atoms, 75 k-points, further k-points of its own for the field's response): 61 s on 16 vCPUs (AMD EPYC).", "pydefect, finite-size charge corrections, 10 runs: 2 to 4 s each on 4 vCPUs (AMD EPYC), summing to 34 s.", "Its runs, timed or not, include those on the perfect crystal, and the semilocal search for the defect's structures."]}}